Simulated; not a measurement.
{"formula": "Li2CeSnBr8", "space_group": "P-1", "property": "Mössbauer parameters", "of": {"nucleus": "119Sn"}, "method": {"name": "r²SCAN+rVV10", "program": "dft", "known_error": "In our tests its isomer shifts missed 27 measured ones by 0.12 mm/s on average, and its splittings were typically a quarter off, and too large for tin(II)."}, "notes": ["The parameters are for atoms at rest. Velocities are for the γ ray of 23.87 keV. The splitting has the sign of eQVzz, for the excited level's tabulated quadrupole moment Q of −132 mb (Stone, IAEA, INDC(NDS)-0833, 2021).", "The isomer shift is against CaSnO₃ or SnO₂, from the density at the nucleus by a straight line that is fitted to the measured shifts of 27 sites. How well it ranks similar crystals hasn't been tested.", "Spin–orbit coupling is left out, which can move the gradients at and beside Ce and Sn. In our tests it moved some heavy elements' by next to nothing, and Bi's in Bi₂Se₃ by over half.", "The remaining notes are on the crystal's structure and ground state.", "r²SCAN leaves the 4f electron of trivalent Ce at the Fermi level, which can make an insulator a metal. A partly filled 4f shell has several states in r²SCAN, and a calculation can end in one that is up to 0.1 eV per atom above the lowest."], "caution": "The crystal's structure or ground state is in some doubt; see the notes after the results.", "values": {"sites": {"Sn": {"isomer_shift_mm_per_s": 4.04, "quadrupole_splitting_mm_per_s": 0.62, "Vzz_1e21_V_per_m2": -6.83, "asymmetry": 0.8, "Vzz_axis": "towards a neighbouring Br"}}}, "structure": {"cell": {"a": 6.739, "b": 6.841, "c": 8.681, "alpha": 72.39, "beta": 89.92, "gamma": 77.88}, "sites": [["Li", "2i", 0.4558, 0.347, 0.6738], ["Ce", "1a", 0, 0, 0], ["Sn", "1b", 0, 0, 0.5], ["Br", "2i", 0.0943, 0.2639, 0.6968], ["Br", "2i", 0.1192, 0.2337, 0.1825], ["Br", "2i", 0.3856, 0.7503, 0.0428], ["Br", "2i", 0.4084, 0.7399, 0.5701]], "relaxed_in": "r²SCAN+rVV10", "starting_structure": "a calculated one from the Alexandria database"}, "ground_state": {"method": "r²SCAN+rVV10", "program": "dft", "energy_above_hull_meV_per_atom": 94, "magnetic_order": "none"}, "notes_on_the_results": {"notes": ["By Löwdin's projections, Sn's valence shell holds 1.91 s and 1.45 p electrons, of which the p orbital along the axis of Vzz holds 0.52 electrons, and the two across it 0.46 each on average. These counts move charge from anions to cations, so they compare only between sites with like neighbours, and to about 0.03 electron. In our tests an imbalance of under 0.2 electron followed the gradient poorly. In a few test crystals an s electron was worth about +3.6 mm/s of shift, and a p electron −0.4.", "The remaining notes are on the crystal's structure and ground state.", "In r²SCAN+rVV10, a gap as narrow as this crystal's is often half the real one, or less.", "Its Ce comes out tetravalent, with no moment, which is doubtful in a compound without N, O, F or Cl: in our tests Ce was trivalent in all 30 such compounds that had a gap and a measured structure, though most of their formulas ask for that. So the real crystal, if it exists, may have moments on Ce, and then a narrower gap or none, whatever the method's usual error."]}, "run_times": {"this_property": ["r²SCAN+rVV10 single point with electric field gradients (12 atoms, 120 k-points): 35 s on 16 vCPUs (Intel Xeon).", "r²SCAN+rVV10 single point (12 atoms, 120 k-points): 47 s on 16 vCPUs (Intel Xeon).", "Together these used 22 vCPU-minutes."]}}